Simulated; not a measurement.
{"property": "migration barrier of a dopant or an impurity", "host": "TaN", "host_structure": "WC-type", "guest": "Ge", "defect": "Ge on a site of Ta, paired with a vacancy of Ta", "definition": "The highest point of the lowest path that was found on which the guest can travel without end in at least one direction, counted from the defect's lowest form (a form is a relaxed local minimum). As for diffusion in equilibrium, the path needn't pass through that form, though a guest that starts there has to get out of it first. Only paths on which the vacancy stays within 4.2 Å of the guest's site count, so the path has any way that the vacancy needs round the guest as well as their exchange. At most one host atom may be on a site of another element, and it has to stay near the guest. It leaves out the energy to form the vacancy.", "method": "Plane-wave PAW DFT in our DFT code, on the host's r²SCAN lattice, with the supercell fixed and all atoms free. Forms were relaxed from many starts and joined by climbing-image elastic bands, in r²SCAN at 420 eV, in 96 sites with 2×2×2 k-points. In all it took 33 relaxations and 44 bands in r²SCAN. r²SCAN's barrier is from single points on the deciding structures, at 520 eV with 5×5×4 k-points. It has no spin polarisation. There is no zero-point, thermal, spin–orbit or added dispersion term.", "known_errors": "r²SCAN missed 10 measured activation energies of solutes in Cu and Al by 0.23 eV on average (at worst 0.56 too low). No other host was checked. The search can miss a lower form or path. A second one, with other random starts and twice the effort, moved 3 of 97 barriers by over 0.1 eV. VASP, on the same structures, came within 0.02 eV of 18 r²SCAN barriers of closed-shell defects in hosts with a gap, on average, and 0.11 at worst.", "migration_barrier_eV": {"r2SCAN": 3.02}, "r2SCAN_barrier_is_for_travel": "within the (0 0 1) plane", "directions": {"about": "These are r²SCAN's as relaxed, and those by extent count from form A. Directions and planes are in the conventional cell, and stand for their equivalents, which together may span more dimensions than one path does. All but the lowest had a lighter search, and so are upper bounds.", "r2SCAN_barriers_by_extent_of_travel_eV": {"within the (0 0 1) plane": 2.98, "in all three dimensions": 4.25}}, "path": {"about": "Structures and energies here are r²SCAN's as relaxed, before the final single points, and energies count from form A. A letter stands for all of a form's copies by symmetry, and a hop may be taken either way. Up to five of the lowest forms are listed, with those on the path. Other atoms than those named may lie well off their sites.", "forms": {"A": {"r2SCAN_energy_eV": 0.0, "is": "Ge 0.7 Å from a site of Ta, with a site of Ta empty 2.9 Å from its own. Nearest to the guest are 3 N at 1.99 to 2.01 Å."}, "B": {"r2SCAN_energy_eV": 0.15, "is": "Ge on a site of Ta, with a site of Ta empty 2.9 Å from its own. Nearest to the guest are 2 N at 2.15 to 2.16 Å and 4 N at 2.41 to 2.49 Å."}, "C": {"r2SCAN_energy_eV": 0.18, "is": "Ge between the sites, which leaves two sites empty, 2.9 Å apart. Nearest to the guest are 2 N at 1.84 Å."}, "D": {"r2SCAN_energy_eV": 0.18, "is": "Ge 0.8 Å from a site of Ta, with a site of Ta empty 2.9 Å from its own. Nearest to the guest are 2 N at 1.94 Å."}, "E": {"r2SCAN_energy_eV": 0.6, "is": "Ge on a site of Ta, with a site of Ta empty 4.1 Å from its own. Nearest to the guest are 6 N at 2.24 to 2.42 Å."}, "F": {"r2SCAN_energy_eV": 1.91, "is": "Ge 0.6 Å from a site of Ta, with a site of Ta empty 2.9 Å from its own. Nearest to the guest are 2 N at 1.95 Å and 1 Ta at 2.41 Å."}}, "hops": [{"hop": 1, "between": ["B", "F"], "largest_moves": "Ta by 1.6 Å", "r2SCAN_energies_along_it_eV": [0.15, 0.34, 1.21, 1.78, 1.99, 1.91]}, {"hop": 2, "between": ["B", "B"], "largest_moves": "Ta by 2.7 Å and Ge by 0.5 Å", "r2SCAN_energies_along_it_eV": [0.15, 0.96, 2.38, 2.98, 2.59, 1.59, 0.49, 0.12], "is_the_highest": true, "its_moments_or_occupations_change_on_the_way": true}, {"hop": 3, "between": ["B", "D"], "largest_moves": "Ge by 1.0 Å", "r2SCAN_energies_along_it_eV": [0.15, 0.2, 0.27, 0.21, 0.18]}, {"hop": 4, "between": ["D", "D"], "largest_moves": "Ge by 1.4 Å", "r2SCAN_energies_along_it_eV": [0.18, 0.19, 0.18, 0.19, 0.18]}], "a_sequence_of_hops_that_repeats": [1, 1, 2, 3, 4, 3], "at_the_highest_saddle": "Nearest to the guest are 4 N at 2.25 to 2.26 Å, 2 N at 2.55 Å and 2 Ta at 2.70 Å.", "r2SCAN_top_of_the_lowest_path_found_that_passes_through_A_as_relaxed_eV": 4.25}, "r2SCAN_as_relaxed_by_sites_in_the_supercell_eV": {"96": 2.98}, "structures": {"about": "The cells are the host's r²SCAN ones. The atoms are those within 4.5 Å of the guest, in Å from it, as r²SCAN relaxed them. The saddle needn't lie beside the lowest form.", "space_group": "P-6m2 (187)", "conventional_cell_ang": [[2.936, 0.0, 0.0], [-1.468, 2.543, 0.0], [0.0, 0.0, 2.885]], "supercell_ang": [[0.0, -10.171, 0.0], [-8.808, 5.085, 0.0], [0.0, 0.0, -11.538]], "lowest_form": ["Ge 0.00 0.00 0.00", "N 1.57 -0.92 -0.81", "N -0.01 1.82 -0.81", "N -1.59 -0.92 -0.82", "N 1.54 -0.90 2.22", "N -0.01 1.78 2.22", "N -1.55 -0.90 2.22", "Ta 1.43 2.52 0.70", "Ta 2.90 -0.02 0.70", "Ta -1.45 2.52 0.70", "Ta 1.46 -2.51 0.70", "Ta -2.91 -0.02 0.70", "Ta -1.47 -2.51 0.70", "N 2.90 1.67 -0.76", "N -2.91 1.67 -0.76", "N -0.01 -3.36 -0.76", "Ta -0.01 -0.01 3.54", "Ta 1.42 2.55 -2.21", "Ta 2.92 -0.04 -2.21", "Ta -1.44 2.54 -2.21", "Ta 1.48 -2.52 -2.21", "Ta -2.93 -0.04 -2.21", "Ta -1.50 -2.52 -2.21", "N 2.92 1.69 2.13", "N -2.93 1.69 2.13", "N -0.01 -3.38 2.13", "N 1.55 -0.90 -3.68", "N -0.01 1.79 -3.68", "N -1.56 -0.90 -3.68"], "highest_saddle": ["Ge 0.00 0.00 0.00", "N -1.31 -1.02 1.53", "N -1.31 -1.02 -1.53", "N 0.23 1.65 1.53", "N 0.23 1.65 -1.53", "N 1.65 -0.95 1.70", "N 1.65 -0.95 -1.70", "Ta -2.70 -0.15 0.00", "Ta -1.21 2.41 0.00", "Ta 2.47 -1.41 0.00", "Ta 0.20 -0.11 2.92", "Ta 0.20 -0.11 -2.92", "Ta -1.23 -2.69 0.00", "Ta 1.71 2.41 0.00", "N -2.68 1.55 1.45", "N -2.68 1.55 -1.45", "N 0.11 -3.55 1.49", "N 0.11 -3.55 -1.49", "N 3.13 1.69 1.49", "N 3.13 1.69 -1.49", "Ta -2.73 -0.13 2.89", "Ta -2.73 -0.13 -2.89", "Ta -1.25 2.43 2.89", "Ta -1.25 2.43 -2.89", "Ta -1.28 -2.68 2.89", "Ta -1.28 -2.68 -2.89", "Ta 1.68 2.45 2.89", "Ta 1.68 2.45 -2.89", "Ta 1.66 -2.68 2.84", "Ta 1.66 -2.68 -2.84", "Ta 3.15 -0.10 2.84", "Ta 3.15 -0.10 -2.84"]}, "warnings_in_any_run_including_those_set_aside": {"cutoff_below_recommended": "The cutoff of 420 eV is below the recommended 500 eV.", "neb_electronic_states": "The barrier may be based on energies from two different electronic states.", "neb_end_point": "The last end point has a residual force of 0.104 eV/Å, so the barrier from this end point is underestimated."}, "run_times": ["a stretch of the search, which is many r²SCAN relaxations and elastic bands, in our DFT code, 3 runs (95 atoms): 4,694 to 6,708 s each on 16 vCPUs (AMD EPYC).", "r²SCAN single point, at the higher cutoff and on the finer mesh, in our DFT code, 5 runs (95 atoms): 274 to 369 s each on 16 vCPUs (AMD EPYC)."]}